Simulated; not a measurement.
{"formula": "C10H9ClN2O", "space_group": "P-1", "property": "Bader charges", "method": {"name": "r²SCAN+rVV10, with Bader's analysis of the density", "program": "our DFT code", "known_error": "In our tests on over 100 crystals, our DFT code's and VASP's mean charges of an element differed by 0.01 e in the median, and by about 0.3 e at most, in perchlorates, where our DFT code's match a calculation with all the electrons."}, "notes": ["Sites are numbered by element in the order of the structure's list, and are given only where an element's atoms differ by 0.05 e or more.", "A Bader charge is not an oxidation state: in a salt it's usually smaller, and in an alloy it also counts how the atoms share the space.", "Our own script averages the atoms' charges, and gives any maximum of the density on a bond between two like atoms of a non-metal or metalloid to those atoms.", "The remaining notes are on the crystal's structure and ground state.", "In a crystal of molecules, the gap in r²SCAN+rVV10 was typically 35 to 45% narrower than by G₀W₀ in our tests."], "values": {"mean_charges_e": {"C": 0.22, "H": 0.13, "O": -1.28, "N": -0.89, "Cl": -0.27}, "charges_of_unlike_sites_e": {"C1": 0.37, "C2": 0.03, "C3": 0.0, "C4": 1.33, "C5": 0.02, "C6": 0.44, "C7": 0.0, "C8": 0.01, "C9": 0.01, "C10": 0.0, "H1": 0.08, "H2": 0.07, "H3": 0.11, "H4": 0.08, "H5": 0.06, "H6": 0.1, "H7": 0.55, "H8": 0.05, "H9": 0.03}, "mean_basin_volumes_Å3": {"C": 9.7, "H": 5.9, "O": 17.3, "N": 11.6, "Cl": 30.1}}, "structure": {"cell": {"a": 5.797, "b": 7.264, "c": 11.185, "alpha": 103.98, "beta": 96.09, "gamma": 101.19}, "sites": [["C", "2i", 0.0157, 0.2854, 0.047], ["C", "2i", 0.0114, 0.9117, 0.2013], ["C", "2i", 0.0265, 0.4496, 0.641], ["C", "2i", 0.1459, 0.583, 0.7558], ["C", "2i", 0.2017, 0.2122, 0.8634], ["C", "2i", 0.2123, 0.5887, 0.3542], ["C", "2i", 0.2148, 0.3111, 0.9874], ["C", "2i", 0.1985, 0.8386, 0.0197], ["C", "2i", 0.2118, 0.9366, 0.1441], ["C", "2i", 0.4141, 0.7143, 0.4498], ["H", "2i", 0.1101, 0.389, 0.5642], ["H", "2i", 0.3574, 0.2317, 0.8181], ["H", "2i", 0.3524, 0.8586, 0.9737], ["H", "2i", 0.3823, 0.4047, 0.0379], ["H", "2i", 0.3516, 0.769, 0.5372], ["H", "2i", 0.3765, 0.0368, 0.1944], ["H", "2i", 0.4023, 0.4363, 0.2294], ["H", "2i", 0.5013, 0.8383, 0.419], ["H", "2i", 0.5492, 0.6345, 0.4679], ["O", "2i", 0.3625, 0.6579, 0.7946], ["N", "2i", 0.034, 0.381, 0.1737], ["N", "2i", 0.2509, 0.493, 0.2407], ["Cl", "2i", 0.0262, 0.0391, 0.3562]], "relaxed_in": "r²SCAN+rVV10", "starting_structure": "a measured one from the Crystallography Open Database"}, "ground_state": {"method": "r²SCAN+rVV10", "program": "our DFT code", "energy_above_hull_meV_per_atom": 279, "magnetic_order": "none"}, "notes_on_the_results": {"notes": ["The remaining notes are on the crystal's structure and ground state.", "Its volume ends 8% smaller than in the measured structure from which it began. The calculation leaves out thermal and zero-point expansion."]}, "run_times": {"this_property": ["Our DFT code, r²SCAN+rVV10 single point with Bader charges (46 atoms, 105 k-points): 32 s on 16 vCPUs (AMD EPYC)."]}}